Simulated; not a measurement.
{"title": "A matched pair for the selective deposition of Ru: Ru(tmm)(CO)₃, with butanal as the inhibitor, on Mo(110) and on SiO₂", "precursor": "Ru(tmm)(CO)₃ [tricarbonyl(trimethylenemethane)ruthenium]", "inhibitor": "butanal", "co-reactant": "H₂ [hydrogen]", "series": ["Selective deposition: Ru(tmm)(CO)₃ [tricarbonyl(trimethylenemethane)ruthenium], after butanal, on two surfaces. The first is each member in turn, and the second is amorphous SiO₂ with 4.1 OH per nm²", "Selective deposition: each precursor, after butanal, on two surfaces. The first is bare Mo(110), and the second is amorphous SiO₂ with 4.1 OH per nm²", "Selective deposition: Ru(tmm)(CO)₃ [tricarbonyl(trimethylenemethane)ruthenium], after each inhibitor, on two surfaces. The first is bare Mo(110), and the second is amorphous SiO₂ with 4.1 OH per nm²"], "method": "Plane-wave PAW DFT, on periodic slabs. Learned potentials quenched any glass and proposed the poses and paths, and r²SCAN+rVV10 refined the lowest, so it gives the structures, bond lengths and charges. The other functionals' energies are single points on those structures, with hybrids only where the slab has a gap. A lower pose or path may exist, and only a few sorts of first reaction were searched. On a layer those were up to three sorts at what is left of the surface, and one attack on the inhibitor.", "known_errors": "Such calculations failed our test of whether they predict a measured selectivity. A kinetic rule, which we fixed beforehand, turned their energies into a call of growth on one surface, on the other, or with no selectivity. It was right for 22 of 50 published cases (44%), where always saying “no selectivity” is right for 25. Of the 25 selective cases it got 6 and had 3 backwards, and it called 9 of the other 25 selective. Where all the functionals agreed it was right for 19 of 38. On 24 further cases it got 11, as does that same guess. This tests the slabs, the energies and that rule together, and says nothing of any one energy's accuracy. The simpler comparisons of rates that are given here weren't tested themselves, and neither they nor the methods' agreement should be read as a forecast of whether or where a film grows. Each surface is one small, ideal patch, which is taken to stay as it is. A rate is that of the most reactive site that was found, however scarce, so a face with few such sites can seem as reactive as one with many. Steps, grain boundaries, dirt, later reactions, the precursor's decomposition in the gas and the growth of nuclei are left out, so a ratio of first steps' rates isn't a film's selectivity. This method's transition states missed our check against measurements: r²SCAN+rVV10 put 18 of 19, mostly of small molecules on silicon and metals, lower against the gas than experiments do, and was off by 0.38 eV on average (76% of their mean size, or 3.7 decades in a rate at 250 °C), and rev-vdW-DF2 by 0.30 eV (59%). A second check judged r²SCAN+rVV10's mean errors by pass marks that we fixed beforehand. Its measurements are mostly of small molecules, and its desorptions mostly of weakly bound ones, near 200 K. The 55 free-energy barriers to desorption from metals were 22% off, mostly too high, which passes, but is no better than guessing one value for all (rev-vdW-DF2 was 30% off, mostly too low, and misses). Without Au and Ag r²SCAN+rVV10's error is 32%, which would miss. The 31 on bare oxides and graphite were 18% off, which passes (rev-vdW-DF2 was 29% off, and misses). The 20 prefactors of desorption were 1.5 decades off, mostly too high, which only just passes, but is no better than guessing one value for all. The 16 free-energy barriers to a first reaction on metals were 26% off, mostly too low, which misses (rev-vdW-DF2 was 26% off, mostly too low, and misses). The 14 free-energy barriers to a layer's decomposition on metals were 51% off, mostly too high, which misses, and is no better than guessing one value for all (rev-vdW-DF2 was 50% off, and misses). The worst was four times too high, in a perfect layer that left its fragments no free site, and 3 more layers gave no value. The 10 chances that a precursor reacts at a collision were 4.2 decades off, too high in 8, which misses, and is no better than guessing one value for all (rev-vdW-DF2 was 4.0 decades off, too high in 8, and misses). About half of those references are our estimates from the dose that saturates a face, whereas the calculation is for its best site. The 12 chances that H₂ or CH₄ reacts at a collision with a metal were 1.6 decades off, too high in 12, which passes (rev-vdW-DF2 was 1.0 decades off, too high in 10, and passes). The 43 full layers' densities were 27% off, which misses. On metals the outcome was right for 42 of 43 molecules that react on heating, and 18 of 27 that leave whole, which misses. Another 5 of its slowest cases hadn't ended. No rate was checked for a precursor of Mo, Ru or Hf, on a native oxide, or for any precursor on a layer. The SiO₂ slab isn't in its lowest form. The values here count from the slab as it was prepared, unless they say otherwise.", "definitions": "Energies are electronic ones, in eV, with no zero-point term. A binding energy, a top and a reaction energy count from the surface and the molecule apart, and are negative where they lie lower. A reaction's top is its highest saddle, or what stands in for one, and its products may lie higher still. Its barrier is that top above the whole molecule's bound state, as it's given. No barrier was searched between that state and the gas or a path's start, so the desorption barrier is taken as the binding's size. A reaction's values are those of the site where its path was followed, and its product may lie lower at another. A table of the fastest reaction's rates takes each method's own fastest at each temperature. But on a layer each reaction's way in from the gas was followed too, and gives the top where it's the harder step. A layer's loss counts from the intact layer, with any co-reactant apart. It's that of one of the better-held molecules, so a weaker one may go sooner, and the last ones later. A method that has no value for it is given r²SCAN+rVV10's in the fates. Those and the uptakes are a freshly dosed layer's, before any co-reactant. A star marks what is bound to the surface, and ·H a molecule or ligand that has taken up a hydrogen.", "rates": {"about": "Rates are by transition-state theory, from each named method's energies on r²SCAN+rVV10's structures, with a value for each temperature. The spread is the range of the methods' logarithms. rev-vdW-DF2 and optB88-vdW are close kin, so their agreement shows little. Gases are ideal, with their translation, rigid rotation, symmetry number and spin. Calculated vibrations are r²SCAN+rVV10's harmonic ones, of the whole molecule and of the surface's light atoms that it engages. A small imaginary one counts as real, and any under 50 cm⁻¹ is raised to that. Estimated vibrations come from a rule of ours, which turns a gas's rigid motions into soft vibrations and is fitted to calculated ones, so their prefactors are only typical ones. On 919 calculated states, most of them outside that fit, it misses the free energy's thermal part by 12% on average (about 13-fold in a rate at 280 °C), and by far more with bulky ligands, so it's shifted to match a like calculated state where there is one. For a bulky precursor that is bonded or reacting on an insulator's layer, that shift instead comes from fits of ours to how tightly its structure is held, made on about 4,000 calculated states. With each face left out in turn, they miss those states' thermal part by 5% on average (about threefold in a rate at 250 °C). They're less sure in the most crowded states, and at a top that is no saddle. On a conductor's layer the same fits are used, and are less sure, since they were made on insulators. They're corrected there by half of their mean miss on the clean face, for that precursor or else for others. Every site is taken to cover 0.2 nm², to match the calculated one, to ignore its neighbours and to trap each molecule that strikes it while it's empty. Desorption follows from that by detailed balance. “At once” marks a constant over kT/h, about 10¹³ s⁻¹, where this theory fails and no spread is given. A reaction's rate is how fast an unreacted site is converted for good, if that were its only reaction. A product can fall back until its by-product leaves, or until a further step uses it up, which is assumed to take a second. Only the time that a site spends unreacted is counted, so a rate can exceed that step's. A layer's group that leaves as a molecule counts as lost only once it's in the gas. An H atom that splits off an arriving molecule on a metal is assumed not to return. The rate includes the wait for a molecule, so it can't exceed the collisions, and methods that all reach that limit may still differ on the barrier. Tunnelling, other conformers and a weakly bound molecule's free gliding are left out, so the spread isn't the whole error. These are single steps on an ideal face, and not rates of growth.", "celsius": [150, 250, 350], "pressures_Pa": {"precursor": 10, "inhibitor": 100, "co-reactant": 100}}, "surfaces": {"Mo(110)": {"is": "bare Mo(110)", "work_function_eV": {"r²SCAN+rVV10": 4.74}}, "SiO₂": {"is": "amorphous SiO₂ with 4.1 OH per nm²", "note": "This is one patch of 1.5 nm² of one glass, whose sites differ from each other and from other patches'. It has strained small rings, and hollows about 5 Å deep.", "its_form_here": "These are the values of another form of the surface, 0.02 eV below the prepared one in r²SCAN+rVV10, to which it relaxed once a molecule was taken off.", "slab's_band_edges_from_the_vacuum_eV": {"r²SCAN+rVV10": {"highest_filled": -7.92, "lowest_empty": -1.73}, "HSE06-D3(BJ)": {"highest_filled": -8.86, "lowest_empty": -1.55}}}}, "precursor_on_the_clean_surfaces": {"Mo(110)": {"cell": "1.12 nm², 64 atoms before the gas, 3×3 k-points and 540 eV", "doubts": ["Some of these results are doubtful; see the notes after them."], "whole_molecule": {"held_by": "4 bonds between its Ru and the face's Mo, 12 bonds between its C and the face's Mo and 3 bonds between its O and the face's Mo", "shortest_distances_Å": {"its Ru to the face's Mo": 2.58, "its C to the face's Mo": 2.08, "its O to the face's Mo": 2.05}, "its_most_stretched_bond": "Ru–C, by 74%", "bader_charge_of_the_bound_molecule_e": -3.07, "binding_energy_eV": {"r²SCAN+rVV10": -5.73, "rev-vdW-DF2": -5.14, "optB88-vdW": -4.86, "spread": "0.87 eV (15%)"}, "vibrations": "calculated", "desorption": {"log10_prefactor_per_second_at_250_C": 20.3, "log10_rate_constant_per_second": {"r²SCAN+rVV10": [-49.7, -36.3, -27.3], "rev-vdW-DF2": [-42.7, -30.7, -22.5], "optB88-vdW": [-39.4, -27.9, -20.2], "spread": [10.3, 8.4, 7.1]}}}, "fastest_reaction_by_r²SCAN+rVV10_at_250_C": {"equation": "Ru(tmm)(CO)₃ → C₇H₅O₃Ru* + H*, by C–H scission", "sort": "scission of one of its C–H bonds", "lengths_at_its_top_Å": {"C–H, parting": 1.61}, "bader_charge_of_the_gas's_atoms_at_its_end_e": -3.65, "barrier_eV": {"r²SCAN+rVV10": 0.55, "rev-vdW-DF2": 0.54, "optB88-vdW": 0.58, "spread": "0.04 eV (7%)"}, "top_eV": {"r²SCAN+rVV10": -5.18, "rev-vdW-DF2": -4.61, "optB88-vdW": -4.29, "spread": "0.89 eV (17%)"}, "reaction_energy_eV": {"r²SCAN+rVV10": -6.09, "rev-vdW-DF2": -5.43, "optB88-vdW": -5.11, "spread": "0.98 eV (16%)"}, "vibrations": "calculated and estimated", "log10_prefactor_per_second_at_250_C": 13.3}, "log10_rate_of_the_fastest_reaction_per_site_per_second": {"r²SCAN+rVV10": [4.2, 4.2, 4.1], "rev-vdW-DF2": [4.2, 4.2, 4.1], "optB88-vdW": [4.2, 4.2, 4.1], "spread": [0.0, 0.0, 0.0]}, "other_reactions": [{"equation": "Ru(tmm)(CO)₃ → Ru(tmm)(CO)₂* + CO*", "doubts": ["Some of these results are doubtful; see the notes after them."], "r²SCAN+rVV10": {"reaction_energy_eV": -5.9}, "notes_on_the_results": {"doubts": ["At 250 °C its product mostly falls back.", "Another proposed path, which might be lower, came to nothing in DFT.", "Its reaction energy is that of a lower form of the product, to which no way was calculated."]}}], "notes_on_the_results": {"doubts": ["The bound molecule has a bond far longer than in the gas (Ru–C, by 74%), so it's only loosely called whole. Its binding, and the barriers that count from it, are those of a molecule that has already opened or partly come apart."]}}, "SiO₂": {"cell": "1.45 nm², 101 atoms before the gas, 1×1 k-points and 540 eV", "whole_molecule": {"held_by": "1 hydrogen bond between its O and the face's H", "shortest_distances_Å": {"its O to the face's H": 2.04}, "bader_charge_of_the_bound_molecule_e": 0.04, "binding_energy_eV": {"r²SCAN+rVV10": -0.86, "rev-vdW-DF2": -0.73, "optB88-vdW": -1.06, "HSE06-D3(BJ)": -0.93, "ωB97M-V": -0.89, "spread": "0.33 eV (38%)"}, "vibrations": "calculated", "desorption": {"log10_prefactor_per_second_at_250_C": 17.6, "log10_rate_constant_per_second": {"r²SCAN+rVV10": [8.8, 10.5, 11.6], "rev-vdW-DF2": [10.3, 11.7, 12.7], "optB88-vdW": [6.3, 8.5, 9.9], "HSE06-D3(BJ)": [7.9, 9.8, 11.0], "ωB97M-V": [8.4, 10.2, 11.4], "spread": [4.0, 3.2, 2.8]}}}, "fastest_reaction_by_r²SCAN+rVV10_at_250_C": {"equation": "O–H* + Ru(tmm)(CO)₃ → O–Ru(CO)₃(tmm·H)*", "doubts": ["Some of these results are doubtful; see the notes after them."], "sort": "addition of the face's O–H to its tmm ligand and its Ru", "lengths_at_its_top_Å": {"O–H, parting": 1.51, "H–C, forming": 1.3, "Ru–O, forming": 3.41}, "bader_charge_of_the_gas's_atoms_at_its_end_e": 0.73, "barrier_eV": {"r²SCAN+rVV10": 1.03, "rev-vdW-DF2": 0.96, "optB88-vdW": 0.96, "HSE06-D3(BJ)": 1.05, "ωB97M-V": 1.02, "spread": "0.09 eV (9%)"}, "top_eV": {"r²SCAN+rVV10": 0.17, "rev-vdW-DF2": 0.24, "optB88-vdW": -0.1, "HSE06-D3(BJ)": 0.12, "ωB97M-V": 0.13, "spread": "0.34 eV (200%)"}, "reaction_energy_eV": {"r²SCAN+rVV10": -1.23, "rev-vdW-DF2": -1.05, "optB88-vdW": -1.39, "HSE06-D3(BJ)": -1.19, "ωB97M-V": -1.33, "spread": "0.34 eV (28%)"}, "vibrations": "calculated", "log10_prefactor_per_second_at_250_C": 12.0, "notes_on_the_results": {"doubts": ["By r²SCAN+rVV10 at 250 °C its product mostly falls back, so its rate rests on the assumed further step, and would be higher if that is quicker.", "Its reaction energy is that of a lower form of the product, to which no way was calculated."]}}, "log10_rate_of_the_fastest_reaction_per_site_per_second": {"r²SCAN+rVV10": [-3.4, -3.8, -5.5], "rev-vdW-DF2": [-4.3, -5.5, -6.9], "optB88-vdW": [-0.3, -2.2, -4.2], "HSE06-D3(BJ)": [-2.8, -4.1, -5.8], "ωB97M-V": [-3.0, -3.0, -4.6], "spread": [4.0, 3.3, 2.7]}, "other_reactions": [{"equation": "Ru(tmm)(CO)₃ → Ru(tmm)(CO)₂* + CO", "doubts": ["Some of these results are doubtful; see the notes after them."], "r²SCAN+rVV10": {"reaction_energy_with_the_by_product_in_the_gas_eV": 0.93}, "notes_on_the_results": {"doubts": ["Its saddle is very loose, or another motion's."]}}]}}, "inhibitor_on_the_clean_surfaces": {"Mo(110)": {"cell": "1.12 nm², 64 atoms before the gas, 3×3 k-points and 540 eV", "whole_molecule": {"held_by": "2 bonds between its O and the face's Mo and 4 bonds between its C and the face's Mo", "shortest_distances_Å": {"its O to the face's Mo": 2.08, "its C to the face's Mo": 2.26}, "its_most_stretched_bond": "C–O, by 18%", "bader_charge_of_the_bound_molecule_e": -1.02, "binding_energy_eV": {"r²SCAN+rVV10": -2.6, "rev-vdW-DF2": -2.31, "optB88-vdW": -2.25, "spread": "0.35 eV (13%)"}, "vibrations": "calculated", "desorption": {"log10_prefactor_per_second_at_250_C": 18.7, "log10_rate_constant_per_second": {"r²SCAN+rVV10": [-12.1, -6.2, -2.2], "rev-vdW-DF2": [-8.6, -3.4, 0.1], "optB88-vdW": [-8.0, -2.9, 0.6], "spread": [4.1, 3.3, 2.8]}}}, "fastest_reaction_by_r²SCAN+rVV10_at_250_C": {"equation": "butanal → C₄H₇O* + H*, by C–H scission", "doubts": ["Some of these results are doubtful; see the notes after them."], "sort": "scission of one of its C–H bonds", "lengths_at_its_top_Å": {"C–H, parting": 1.58}, "bader_charge_of_the_gas's_atoms_at_its_end_e": -1.55, "barrier_eV": {"r²SCAN+rVV10": 0.28, "rev-vdW-DF2": 0.26, "optB88-vdW": 0.3, "spread": "0.04 eV (14%)"}, "top_eV": {"r²SCAN+rVV10": -2.32, "rev-vdW-DF2": -2.04, "optB88-vdW": -1.96, "spread": "0.36 eV (16%)"}, "vibrations": "calculated", "log10_prefactor_per_second_at_250_C": 13.1, "notes_on_the_results": {"doubts": ["By r²SCAN+rVV10 at 250 °C its H could return within a second, so its rate holds only if that H is carried off."]}}}, "SiO₂": {"cell": "1.45 nm², 101 atoms before the gas, 1×1 k-points and 540 eV", "whole_molecule": {"held_by": "2 hydrogen bonds between its O and the face's H", "shortest_distances_Å": {"its O to the face's H": 1.8}, "bader_charge_of_the_bound_molecule_e": 0.05, "binding_energy_eV": {"r²SCAN+rVV10": -1.19, "rev-vdW-DF2": -1.14, "optB88-vdW": -1.36, "HSE06-D3(BJ)": -1.23, "ωB97M-V": -1.19, "spread": "0.22 eV (18%)"}, "vibrations": "calculated", "desorption": {"log10_prefactor_per_second_at_250_C": 18.0, "log10_rate_constant_per_second": {"r²SCAN+rVV10": [5.1, 7.6, 9.2], "rev-vdW-DF2": [5.7, 8.1, 9.6], "optB88-vdW": [3.0, 5.9, 7.8], "HSE06-D3(BJ)": [4.6, 7.2, 8.9], "ωB97M-V": [5.1, 7.6, 9.2], "spread": [2.7, 2.2, 1.8]}}}, "fastest_reaction_by_r²SCAN+rVV10_at_250_C": {"equation": "O–H* + butanal → O–(butanal·H)*", "doubts": ["Some of these results are doubtful; see the notes after them."], "sort": "addition of the face's O–H across its C=O bond", "lengths_at_its_top_Å": {"O–H, parting": 1.63, "H–O, forming": 1.02, "C–O, forming": 2.07}, "bader_charge_of_the_gas's_atoms_at_its_end_e": -0.03, "barrier_eV": {"r²SCAN+rVV10": 1.19, "rev-vdW-DF2": 1.15, "optB88-vdW": 1.25, "HSE06-D3(BJ)": 1.35, "ωB97M-V": 1.41, "spread": "0.26 eV (22%)"}, "top_eV": {"r²SCAN+rVV10": 0.0, "rev-vdW-DF2": 0.01, "optB88-vdW": -0.12, "HSE06-D3(BJ)": 0.12, "ωB97M-V": 0.22, "spread": "0.34 eV"}, "vibrations": "calculated", "log10_prefactor_per_second_at_250_C": 12.4, "notes_on_the_results": {"doubts": ["By r²SCAN+rVV10 at 250 °C its product mostly falls back, so its rate rests on the assumed further step, and would be higher if that is quicker."]}}, "other_reactions": [{"equation": "butanal → C₄H₈O*, with new covalent bonds"}]}}, "inhibitor_layers": {"Mo(110)": {"form": "a layer of C₄H₇O from butanal, held by O–Mo and C–Mo bonds (butanal → C₄H₇O* + ½ H₂)", "molecules_in_the_cell": 9, "molecules_per_nm2": 5.9, "height_Å": 5.9, "bonds_to_the_face": {"C–Mo": {"for_each_molecule": 2.0, "mean_Å": 2.39}, "O–Mo": {"for_each_molecule": 2.4, "mean_Å": 2.19}}, "share_of_the_face_hidden_from_above": 1.0, "widest_opening_from_above_Å": 0.3, "widest_opening_with_one_missing_Å": 0.4, "energy_of_adding_the_first_eV": {"r²SCAN+rVV10": -2.38, "rev-vdW-DF2": -2.19, "optB88-vdW": -2.13, "spread": "0.25 eV (11%)"}, "loss_by_H₂": {"equation": "C₄H₇O* + H₂ → butanal + H*", "doubts": ["Some of these results are doubtful; see the notes after them."], "top_eV": {"r²SCAN+rVV10": 0.79, "rev-vdW-DF2": 0.88, "optB88-vdW": 0.77, "spread": "0.11 eV (14%)"}, "reaction_energy_with_the_by_product_in_the_gas_eV": {"r²SCAN+rVV10": 0.95, "rev-vdW-DF2": 0.86, "optB88-vdW": 1.01, "spread": "0.15 eV (16%)"}, "vibrations": "calculated", "log10_rate_per_molecule_per_second": {"r²SCAN+rVV10": [-5.8, -3.7, -2.4], "rev-vdW-DF2": [-6.8, -4.6, -3.1], "optB88-vdW": [-5.5, -3.6, -2.2], "spread": [1.3, 1.0, 0.9]}, "notes_on_the_results": {"doubts": ["Its saddle is very loose, or another motion's.", "This is of H₂'s binding. No bound state of the whole molecule was found.", "The layer is crowded, in that its weakest molecule gains 1.8 eV less than a lone one in r²SCAN+rVV10. Any one molecule's loss can relieve that, so a fast loss may only thin the layer."]}}}, "SiO₂": {"no_layer": "No layer was built, since by r²SCAN+rVV10 the whole molecule leaves within a second even at 100 °C, and no reaction that was found would leave a lasting product within an hour at 1 kPa and up to 400 °C."}}, "precursor_on_a_full_layer": {"Mo(110)": {"cell": "1.54 nm², with 196 atoms in the slab and its layer, 2×2 k-points and a cutoff of 540 eV", "not_searched": ["The products of scission of its Ru–CO bond didn't keep their bonds as DFT relaxed them."], "whole_molecule": {"held_by": "no bond or hydrogen bond, going by distances", "shortest_distances_Å": {"its C to an inhibitor's H": 2.85}, "height_of_its_Ru_above_the_undisturbed_layer's_highest_heavy_atom_Å": 2.2, "bader_charge_of_the_bound_molecule_e": -0.02, "binding_energy_eV": {"r²SCAN+rVV10": -0.49, "rev-vdW-DF2": -0.38, "optB88-vdW": -0.58, "spread": "0.20 eV (41%)"}, "vibrations": "estimated", "desorption": {"log10_rate_constant_per_second": {"r²SCAN+rVV10": ["at once", "at once", "at once"], "rev-vdW-DF2": ["at once", "at once", "at once"], "optB88-vdW": [11.9, 13.0, "at once"]}}}, "fastest_reaction_by_r²SCAN+rVV10_at_250_C": {"equation": "Ru(tmm)(CO)₃ → C₇H₅O₃Ru* + H*, by C–H scission", "doubts": ["Its way in between the inhibitors wasn't followed all the way from the gas, and may have a higher point.", "Some of these results are doubtful; see the notes after them."], "sort": "scission of one of its C–H bonds", "lengths_at_its_top_Å": {"C–H, parting": 1.51}, "barrier_eV": {"r²SCAN+rVV10": 3.41, "rev-vdW-DF2": 3.56, "optB88-vdW": 3.56, "spread": "0.15 eV (4%)"}, "reaction_energy_eV": {"r²SCAN+rVV10": 1.98, "rev-vdW-DF2": 2.31, "optB88-vdW": 2.01, "spread": "0.33 eV (17%)"}, "vibrations": "estimated", "log10_prefactor_per_second_at_250_C": 11.3, "notes_on_the_results": {"doubts": ["By r²SCAN+rVV10 at 250 °C its H could return within a second, so its rate holds only if that H is carried off.", "Its saddle wasn't followed down to the reactants and the products.", "The search moved inhibitors by up to 1.5 Å across the face, and the energies include that. No barrier to those moves was calculated, so the layer may block more than this shows."]}}, "log10_rate_of_the_fastest_reaction_per_site_per_second": {"r²SCAN+rVV10": [-35.2, -29.0, -24.7], "rev-vdW-DF2": [-38.3, -31.5, -26.8], "optB88-vdW": [-35.8, -29.4, -25.1], "spread": [3.1, 2.5, 2.1]}}}, "precursor_on_a_layer_with_one_molecule_missing": {"Mo(110)": {"cell": "1.54 nm², with 184 atoms in the slab and its layer, 2×2 k-points and a cutoff of 540 eV", "whole_molecule": {"held_by": "no bond or hydrogen bond, going by distances", "shortest_distances_Å": {"its C to an inhibitor's H": 2.71}, "height_of_its_Ru_above_the_undisturbed_layer's_highest_heavy_atom_Å": 2.5, "bader_charge_of_the_bound_molecule_e": -0.02, "binding_energy_eV": {"r²SCAN+rVV10": -0.38, "rev-vdW-DF2": -0.29, "optB88-vdW": -0.48, "spread": "0.19 eV (50%)"}, "vibrations": "estimated", "desorption": {"log10_rate_constant_per_second": {"r²SCAN+rVV10": ["at once", "at once", "at once"], "rev-vdW-DF2": ["at once", "at once", "at once"], "optB88-vdW": ["at once", "at once", "at once"]}}}, "fastest_reaction_by_r²SCAN+rVV10_at_250_C": {"equation": "Ru(tmm)(CO)₃ → C₇H₅O₃Ru* + H*, by C–H scission", "doubts": ["Some of these results are doubtful; see the notes after them."], "sort": "scission of one of its C–H bonds", "lengths_at_its_top_Å": {"C–H, parting": 1.61}, "barrier_eV": {"r²SCAN+rVV10": 2.18, "rev-vdW-DF2": 2.27, "optB88-vdW": 2.17, "spread": "0.10 eV (5%)"}, "reaction_energy_eV": {"r²SCAN+rVV10": -0.25, "rev-vdW-DF2": 0.02, "optB88-vdW": -0.28, "spread": "0.30 eV (120%)"}, "vibrations": "estimated", "log10_prefactor_per_second_at_250_C": 11.3, "notes_on_the_results": {"doubts": ["Its saddle wasn't followed down to the reactants and the products.", "The search moved inhibitors by up to 2.9 Å across the face, and the energies include that. No barrier to those moves was calculated, so the layer may block more than this shows."]}}, "log10_rate_of_the_fastest_reaction_per_site_per_second": {"rev-vdW-DF2": [-24.1, -19.9, -17.1], "optB88-vdW": [-20.6, -17.2, -14.8]}}}, "comparison": {"about": "These are calculated steps on ideal slabs, and no forecast of whether or where a film grows, even where the methods agree. A rule that we built on such steps called 22 of 50 published cases of selective deposition rightly (44%), where always saying “no selectivity” gets 25. What follows comes from the same states as the rates above. The precursor's uptake is how often an empty site gains it for at least a second. Where the bound molecule stays that long, every collision is assumed to count, less any that a calculated saddle before that state turns back. Otherwise it's the collisions times the chance of its likeliest reaction that leaves its central atom there. It has a range where a product can fall back or carry that atom off, or where the whole molecule, if it ignored its neighbours, would fill most sites but leaves within a second, as the further step that uses that state up takes a second or no time. Where r²SCAN+rVV10 has a by-product leave within that second, its calculated exit is the further step, and gives no range. By our own criterion the inhibitor stays where a lone molecule takes the layer's form within 100 s at 100 Pa, and then can't return to the gas within a second. A form that loses an H to a metal, or an acidic one to a bare metallic nitride's N or a metal's adsorbed O (whose hop to the metal is assumed), stays instead unless it's over 0.2 eV uphill in free energy, with that H adsorbed or gone as H₂ at 0.1 Pa, and always where we lack the H's energy. The layer is then taken to be complete, unless heat removes one of its molecules, or takes one over the top of a scission on a metal (other than a β hydrogen's), within a second, which may only thin it, and the precursor then has no rate. Nor has it where a form that wouldn't last crosses such a top, or loses one of two fragments other than H, sooner than it returns to the gas. Otherwise, where no form stays the surface is taken to be clean, though a few molecules may still break there, and where only another form does, whose layer wasn't calculated, the precursor has no rate. A layer is full by our own cut-off on what a further molecule gains, and a missing molecule's site is as it was before the inhibitor came. Further bonds, cross-links and reactions of a molecule's leftover ligands are left out, and only a few sorts of loss were searched. A form that has given off a by-product is assumed not to return, though on a hydroxylated oxide it might, by taking a neighbouring OH's proton.", "the_inhibitor's_fate": {"Mo(110)": {"note": "These leave out its decomposition, which has no calculated rate.", "r²SCAN+rVV10": ["stays unless it decomposes", "stays unless it decomposes", "stays but may not fill its layer"], "rev-vdW-DF2": ["stays but may not fill its layer", "stays but may not fill its layer", "stays but may not fill its layer"], "optB88-vdW": ["stays unless it decomposes", "stays but may not fill its layer", "stays but may not fill its layer"]}, "SiO₂": {"r²SCAN+rVV10": ["reacts too slowly to stay", "reacts too slowly to stay", "reacts too slowly to stay"], "rev-vdW-DF2": ["reacts too slowly to stay", "reacts too slowly to stay", "reacts too slowly to stay"], "optB88-vdW": ["reacts too slowly to stay", "reacts too slowly to stay", "reacts too slowly to stay"], "HSE06-D3(BJ)": ["reacts too slowly to stay", "reacts too slowly to stay", "reacts too slowly to stay"], "ωB97M-V": ["reacts too slowly to stay", "reacts too slowly to stay", "reacts too slowly to stay"]}}, "log10_of_the_precursor's_uptake_on_Mo(110)_over_that_on_SiO₂": {"without the inhibitor": {"r²SCAN+rVV10": [7.6, 8.0, "7.0 to 9.6"], "rev-vdW-DF2": [8.5, "7.9 to 9.6", "7.5 to 11.0"], "optB88-vdW": [4.5, "4.7 to 6.4", "4.8 to 8.3"], "spread": [4.0, 3.3, 2.7]}}, "at_250_C": {"the inhibitor": "By r²SCAN+rVV10, on Mo(110) the inhibitor stays unless it decomposes, and on SiO₂ it reacts too slowly to stay. On Mo(110) no rate is given for the layer's loss by heat.", "without the inhibitor": "By r²SCAN+rVV10, on Mo(110) the precursor binds by 5.7 eV and stays, and is assumed to be taken up at every collision, which is an upper limit, as any barrier on its way in is left out. On Mo(110) its bound state already has a bond far longer than in the gas, and so is partly reacted. On SiO₂ the precursor is taken up by reacting (O–H* + Ru(tmm)(CO)₃ → O–Ru(CO)₃(tmm·H)*), at about 10^-4 s⁻¹. Its calculated uptake is at least tenfold faster on Mo(110) by all 3 methods."}}}